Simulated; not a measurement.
{"formula": "LiCo8O16", "space_group": "P1", "property": "electric field gradients and quadrupole couplings", "method": {"name": "r²SCAN+U (U = 2.3 eV on Co)", "program": "dft", "known_error": "In our tests on 74 crystals, none a known magnet or with a U, 83 quadrupole couplings lay typically 10% from the measured ones, but small ones can be far off, and in four salts with nearly degenerate d orbitals Fe's Mössbauer splittings were mostly 1.6 to 3 times too large."}, "notes": ["The gradients are for atoms at rest. Vzz is the tensor's principal value of largest size. A coupling is the size of eQVzz/h, for the isotope's tabulated quadrupole moment Q (Stone, IAEA, INDC(NDS)-0833, 2021). A site's number counts its element's sites in the structure's order.", "The gradients are those of the magnetic state, whose order, uneven filling of the orbitals or slight distortion can give a site a gradient or an asymmetry that the structure's symmetry forbids. Where it makes a site's atoms differ, the largest is given. An NQR line leaves out the hyperfine field of that order, which would split it.", "The remaining notes are on the crystal's structure and ground state.", "In our tests on oxides, the gap in r²SCAN with a U missed measured ones by 0.5 eV on average, and was about as often too wide as too narrow.", "r²SCAN+U can choose the wrong magnetic order, or give one to a crystal that really has none.", "With a U, an order of the d orbitals can distort a crystal far more than it really does."], "caution": "Some of these results are doubtful; see the notes after them.", "structure": {"cell": {"a": 6.363, "b": 6.436, "c": 7.418, "alpha": 75.52, "beta": 65.9, "gamma": 70.79}, "sites": [["Li", "1a", 0, 0, 0], ["Co", "1a", 0.0646, 0.4488, 0.8149], ["Co", "1a", 0.1833, 0.3186, 0.4426], ["Co", "1a", 0.3139, 0.1969, 0.0652], ["Co", "1a", 0.441, 0.0723, 0.6896], ["Co", "1a", 0.5527, 0.9383, 0.3209], ["Co", "1a", 0.6794, 0.8142, 0.9456], ["Co", "1a", 0.8097, 0.6935, 0.5696], ["Co", "1a", 0.9265, 0.5634, 0.1974], ["O", "1a", 0.1192, 0.1896, 0.7121], ["O", "1a", 0.1273, 0.5754, 0.5511], ["O", "1a", 0.2396, 0.0646, 0.3318], ["O", "1a", 0.2471, 0.4493, 0.1798], ["O", "1a", 0.359, 0.945, 0.9565], ["O", "1a", 0.3807, 0.3278, 0.8004], ["O", "1a", 0.4925, 0.8142, 0.5867], ["O", "1a", 0.4997, 0.1973, 0.424], ["O", "1a", 0.6145, 0.6818, 0.2145], ["O", "1a", 0.6282, 0.0704, 0.0556], ["O", "1a", 0.7486, 0.5592, 0.8307], ["O", "1a", 0.7504, 0.9479, 0.6769], ["O", "1a", 0.8674, 0.4364, 0.4619], ["O", "1a", 0.873, 0.8231, 0.298], ["O", "1a", 0.9967, 0.3068, 0.079], ["O", "1a", 0.9977, 0.7015, 0.9346]], "relaxed_in": "r²SCAN+U (U = 2.3 eV on Co)", "starting_structure": "a calculated one from the Materials Project"}, "values": {"sites": {"Li": {"Vzz_1e21_V_per_m2": 0.072, "asymmetry": 0.71, "isotope": "7Li", "quadrupole_coupling_size_MHz": 0.069, "highest_NQR_line_MHz": 0.037}, "Co1": {"Vzz_1e21_V_per_m2": 12.4, "asymmetry": 0.82, "Vzz_axis": "at 59° to its shortest bond (to O)", "isotope": "59Co", "quadrupole_coupling_size_MHz": 126, "highest_NQR_line_MHz": 25.1}, "Co2": {"Vzz_1e21_V_per_m2": 12.7, "asymmetry": 0.72, "Vzz_axis": "at 56° to its shortest bond (to O)", "isotope": "59Co", "quadrupole_coupling_size_MHz": 129, "highest_NQR_line_MHz": 26.1}, "Co3": {"Vzz_1e21_V_per_m2": 13.5, "asymmetry": 0.48, "Vzz_axis": "at 60° to its shortest bond (to O)", "isotope": "59Co", "quadrupole_coupling_size_MHz": 138, "highest_NQR_line_MHz": 28.8}, "Co4": {"Vzz_1e21_V_per_m2": 13.0, "asymmetry": 0.54, "Vzz_axis": "at 59° to its shortest bond (to O)", "isotope": "59Co", "quadrupole_coupling_size_MHz": 132, "highest_NQR_line_MHz": 27.5}, "Co5": {"Vzz_1e21_V_per_m2": 13.4, "asymmetry": 0.43, "Vzz_axis": "at 56° to its shortest bond (to O)", "isotope": "59Co", "quadrupole_coupling_size_MHz": 136, "highest_NQR_line_MHz": 28.7}, "Co6": {"Vzz_1e21_V_per_m2": -1.86, "asymmetry": 0.48, "Vzz_axis": "at 49° to its shortest bond (to O)", "isotope": "59Co", "quadrupole_coupling_size_MHz": 18.9, "highest_NQR_line_MHz": 3.95}, "Co7": {"Vzz_1e21_V_per_m2": 13.4, "asymmetry": 0.37, "Vzz_axis": "at 56° to its shortest bond (to O)", "isotope": "59Co", "quadrupole_coupling_size_MHz": 137, "highest_NQR_line_MHz": 28.8}, "Co8": {"Vzz_1e21_V_per_m2": 12.0, "asymmetry": 0.92, "Vzz_axis": "at 56° to its shortest bond (to O)", "isotope": "59Co", "quadrupole_coupling_size_MHz": 122, "highest_NQR_line_MHz": 23.8}, "O1": {"Vzz_1e21_V_per_m2": -2.39, "asymmetry": 0.54, "isotope": "17O", "quadrupole_coupling_size_MHz": 1.48, "highest_NQR_line_MHz": 0.421}, "O2": {"Vzz_1e21_V_per_m2": -2.78, "asymmetry": 0.27, "isotope": "17O", "quadrupole_coupling_size_MHz": 1.72, "highest_NQR_line_MHz": 0.509}, "O3": {"Vzz_1e21_V_per_m2": -2.82, "asymmetry": 0.08, "isotope": "17O", "quadrupole_coupling_size_MHz": 1.75, "highest_NQR_line_MHz": 0.524}, "O4": {"Vzz_1e21_V_per_m2": -2.91, "asymmetry": 0.64, "isotope": "17O", "quadrupole_coupling_size_MHz": 1.8, "highest_NQR_line_MHz": 0.505}, "O5": {"Vzz_1e21_V_per_m2": -3.73, "asymmetry": 0.74, "isotope": "17O", "quadrupole_coupling_size_MHz": 2.31, "highest_NQR_line_MHz": 0.638}, "O6": {"Vzz_1e21_V_per_m2": -2.59, "asymmetry": 0.19, "isotope": "17O", "quadrupole_coupling_size_MHz": 1.6, "highest_NQR_line_MHz": 0.477}, "O7": {"Vzz_1e21_V_per_m2": -2.69, "asymmetry": 0.11, "isotope": "17O", "quadrupole_coupling_size_MHz": 1.66, "highest_NQR_line_MHz": 0.498}, "O8": {"Vzz_1e21_V_per_m2": -2.51, "asymmetry": 0.32, "isotope": "17O", "quadrupole_coupling_size_MHz": 1.56, "highest_NQR_line_MHz": 0.458}, "O9": {"Vzz_1e21_V_per_m2": -4.16, "asymmetry": 0.71, "isotope": "17O", "quadrupole_coupling_size_MHz": 2.57, "highest_NQR_line_MHz": 0.714}, "O10": {"Vzz_1e21_V_per_m2": -4.36, "asymmetry": 0.38, "isotope": "17O", "quadrupole_coupling_size_MHz": 2.7, "highest_NQR_line_MHz": 0.788}, "O11": {"Vzz_1e21_V_per_m2": -5.55, "asymmetry": 0.36, "isotope": "17O", "quadrupole_coupling_size_MHz": 3.44, "highest_NQR_line_MHz": 1.01}, "O12": {"Vzz_1e21_V_per_m2": -4.34, "asymmetry": 0.61, "isotope": "17O", "quadrupole_coupling_size_MHz": 2.69, "highest_NQR_line_MHz": 0.758}, "O13": {"Vzz_1e21_V_per_m2": -2.54, "asymmetry": 0.27, "isotope": "17O", "quadrupole_coupling_size_MHz": 1.57, "highest_NQR_line_MHz": 0.466}, "O14": {"Vzz_1e21_V_per_m2": -2.51, "asymmetry": 0.7, "isotope": "17O", "quadrupole_coupling_size_MHz": 1.55, "highest_NQR_line_MHz": 0.432}, "O15": {"Vzz_1e21_V_per_m2": -2.67, "asymmetry": 0.51, "isotope": "17O", "quadrupole_coupling_size_MHz": 1.65, "highest_NQR_line_MHz": 0.474}, "O16": {"Vzz_1e21_V_per_m2": -3.6, "asymmetry": 0.75, "isotope": "17O", "quadrupole_coupling_size_MHz": 2.23, "highest_NQR_line_MHz": 0.614}}}, "ground_state": {"method": "r²SCAN+U", "program": "dft", "energy_above_hull_meV_per_atom": 149, "magnetic_order": "ferrimagnetic", "kind_of_order_is_decided_in_this_method": false}, "notes_on_the_results": {"notes": ["By Löwdin's projections, Co3's d orbitals hold 7.06 electrons, and dxy + dx²−y² − (dxz + dyz)/2 − dz² is +0.37, with z along the axis of Vzz; Co5's d orbitals hold 7.06 electrons, and dxy + dx²−y² − (dxz + dyz)/2 − dz² is +0.36, with z along the axis of Vzz; Co7's d orbitals hold 7.06 electrons, and dxy + dx²−y² − (dxz + dyz)/2 − dz² is +0.36, with z along the axis of Vzz. These counts move charge from anions to cations, so they compare only between sites with like neighbours, and to about 0.03 electron. A positive imbalance makes Vzz more positive, but uneven p orbitals, which aren't counted, often outweigh it.", "Where the asymmetry is near 1, Vzz's sign and axis say little.", "The remaining notes are on the crystal's structure and ground state.", "The crystal's relaxation began in space group P-1 with 25 atoms in the primitive cell, and didn't keep that symmetry.", "The magnetic order is undecided, since the lowest states are too close to rank with confidence.", "The electrons with a U may settle in several states, and this is the lowest that a search found in this cell."]}, "run_times": {"this_property": ["r²SCAN+U single point with electric field gradients (25 atoms, 180 k-points, spin-polarised): 6.8 min on 16 vCPUs (Intel Xeon).", "r²SCAN+U single point (25 atoms, 180 k-points, spin-polarised): 7.8 min on 16 vCPUs (Intel Xeon).", "Together these used 3.9 vCPU-hours."]}}